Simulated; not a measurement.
{"formula": "Mo2BC", "space_group": "Cmcm", "property": "sound speeds, the Debye temperature, and rough estimates of the thermal conductivity", "method": {"name": "Christoffel's equation for sound, starting from the crystal as relaxed in revPBE+D3", "program": "dft", "run_in": "revPBE+D3", "by_quantity": ["Debye temperature, longitudinal speed of sound, transverse speed of sound: revPBE+D3, from the elastic constants"], "in_general": "The elastic constants, from strained cells in the ground state's own method, give the speeds and the Debye temperature. Cahill's model gives the conductivity of a glass, and Slack's formula a rough one for the crystal, with no scattering calculated and the anharmonicity guessed from Poisson's ratio. In our test on 51 measured crystals, with r²SCAN's elastic constants, Slack's was typically off by a factor of 2.6, either way. The ground state's own program gives the stresses. Our own scripts fit the elastic constants to them, and apply the published formulas."}, "structure": {"cell": {"a": 3.067, "b": 17.254, "c": 3.033}, "sites": [["Mo", "4c", 0, 0.072, 0.25], ["Mo", "4c", 0, 0.3154, 0.25], ["B", "4c", 0, 0.4714, 0.25], ["C", "4c", 0, 0.1918, 0.25]], "relaxed_in": "revPBE+D3", "starting_structure": "a calculated one from the Materials Project"}, "values": {"longitudinal_sound_speed_of_a_polycrystal_in_km/s": 8.38, "shear_sound_speed_of_a_polycrystal_in_km/s": 4.86, "Debye_mean_of_the_sound_speeds_in_km/s": 5.37, "highest_sound_speed_in_any_direction_in_km/s": 8.98, "lowest_sound_speed_in_any_direction_in_km/s": 4.45, "acoustic_impedance_of_a_polycrystal_in_MRayl": 74.5, "Debye_temperature_from_the_elastic_constants_in_K": 742, "least_lattice_thermal_conductivity_at_300_K_by_Cahill's_model_in_W/(m_K)": 1.55, "lattice_thermal_conductivity_at_300_K_by_Slack's_formula_in_W/(m_K)": null}, "notes_on_the_results": {"notes": ["Sound, from the elastic constants by the DFT code's revPBE+D3: in a polycrystal 8.38 km/s lengthwise and 4.86 in shear, from a bulk modulus of 344 GPa, a shear modulus of 210 GPa and a density of 8.89 g/cm³. Its acoustic impedance is 74.5 MRayl.", "The three waves' speeds in km/s are 8.03, 5.82 and 4.68 along a; 8.32, 4.68 and 4.62 along b; 8.28, 5.82 and 4.62 along c. Over all directions they range from 4.45 to 8.98.", "Debye temperature: 742 K, from a mean speed of 5.37 km/s, which is over the single crystal's directions and weights the slowest waves most.", "Cahill's model gives 1.55 W/(m K) at 300 K for the conductivity that its lattice would have as a glass, which is roughly the least that it could have.", "In revPBE+D3 it is a metal, whose electrons carry and scatter heat, so Slack's estimate is left out."]}, "run_times": {"this_calculation": ["revPBE+D3 relaxation in a fixed cell for the elastic constants, 6 runs (8 atoms, 22×22×22 k-mesh, 5 steps): 70 s to 4.7 min each on 16 vCPUs, summing to 15 min."]}}